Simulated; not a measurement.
{"formula": "ScTe5", "space_group": "Cmcm", "property": "plasma frequency and Fermi velocity", "method": {"name": "r²SCAN+rVV10", "program": "The DFT code and BoltzTraP2 26.3.1", "known_error": "In our tests on 28 metals, its plasma frequencies missed the measured ones by 13% in the median and were mostly too high, most of all in the magnets Fe and FeSn, at 1.7 and 2.6 times the measured."}, "notes": ["BoltzTraP2 interpolated the bands from 4620 irreducible k-points. The sums over the Fermi surface are at 300 K, without spin–orbit coupling. The plasma frequency is Drude's, unscreened. All electrons are taken to have one mean free path λ, which isn't calculated. Correlations that make electrons heavier are left out."], "structure": {"cell": {"a": 3.853, "b": 15.277, "c": 13.679}, "sites": [["Sc", "4c", 0, 0.1838, 0.25], ["Te", "4c", 0, 0.8321, 0.25], ["Te", "8f", 0, 0.29, 0.067], ["Te", "8f", 0, 0.4378, 0.6508]], "relaxed_in": "r²SCAN+rVV10", "starting_structure": "a calculated one from the Alexandria database"}, "values": {"plasma_frequency_eV": 3.74, "rms_fermi_velocity_1e5_m_per_s": 8.95, "resistivity_times_mean_free_path_1e-16_ohm_m2": 32.7, "lowest_plasma_frequency_eV": 0.4, "highest_plasma_frequency_eV": 5.19, "resistivity_times_mean_free_path_along_best_axis_1e-16_ohm_m2": 16.7, "resistivity_times_mean_free_path_along_worst_axis_1e-16_ohm_m2": null}, "ground_state": {"method": "r²SCAN+rVV10", "program": "dft", "energy_above_hull_meV_per_atom": 60, "magnetic_order": "none"}, "notes_on_the_results": {"notes": ["The plasma frequency is 5.19 eV along a, 3.86 along c and 0.40 along b, with a root mean square of 3.74. On their own k-mesh, these sums have 0.22 states per eV and atom at the Fermi level.", "The resistivity times λ is 16.7 × 10⁻¹⁶ Ω m² along a, 32.1 along c and 1900 along b, with a harmonic mean of 32.7. A product of over 999 isn't given as a value, since it is only rough, and the k-mesh's noise can make it far too low."]}, "run_times": {"this_property": ["r²SCAN+rVV10 single point with band energies, 14 runs (12 atoms, 144 k-points): from 18 s (bands at 48 k-points) to 2.0 min (bands at 1,540 k-points) on 16 vCPUs (AMD EPYC), summing to 12 min.", "BoltzTraP2, band interpolation and Boltzmann transport, 5 runs (12 atoms, 6 bands): from 4 s (48 irreducible k-points) to 18 s (1,668 irreducible k-points) on 4 vCPUs (AMD EPYC), summing to 38 s.", "BoltzTraP2, band interpolation and Boltzmann transport (12 atoms, 6 bands, 4,620 irreducible k-points): 1.7 min on 32 vCPUs (AMD EPYC).", "Together these used 4.1 vCPU-hours."]}}